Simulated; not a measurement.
{"material": "amorphous B₂Hf₂O₇ on GaP", "family": "amorphous insulators on silicon, germanium and other cubic channels", "design": {"channel": "GaP", "host": "Hf", "guest": "B", "share": 0.5, "nitrogen": 0}, "what": "band alignment of amorphous B₂Hf₂O₇ and GaP(001), as the mean of 10 stacks", "method": "A stack is periodic, with two abrupt interfaces on GaP(001), and has no native oxide, interlayer, hydrogen or fixed charge. Both of the channel's faces end in Ga. The insulator has just enough extra anions to take the electrons of the faces' cut bonds. The insulator was melted and quenched between the faces by the learned potential PET-MAD, with every mass set to 25 u, under restraints that keep the channel whole, its back bonds free of anions, the anions apart and the film unpolarised. Then r²SCAN relaxed it for up to about eight steps at one k-point, with the channel's inner planes held, and lined up the two sides by the potentials at their atoms. The insulator's edges are medians over 6 cells of the glass alone, which PET-MAD quenched and r²SCAN relaxed. They are from PBE0 with 1/ε∞ of exact exchange, in one snapshot of PET-MAD's zero-point and 300 K vibrations. The channel's edges are HSE06's at r²SCAN's lattice, with the valence edge raised as spin–orbit coupling raises r²SCAN's. The code is our DFT code, but for the channel's lattice and spin–orbit shift and the glass's ε∞, which are VASP's. The optical permittivity is from r²SCAN in VASP.", "check_against_measurements": {"summary": "This method failed its check, against internal photoemission from one group on 12 channels and photoemission from seven groups on silicon. Between channels, a change in the insulator's conduction edge over the channel's valence edge was 0.68 eV off (root mean square), where 0.5 was allowed and predicting no change gives 0.70. A change of insulator was 0.69 eV off for electrons, against 0.64, and 0.87 for holes, against 0.92. Without silica, both were about twice as far off as predicting no change. Against internal photoemission, the conduction edges of insulators other than silica lay 0.5 eV too low on silicon, on average, and 0.5 eV too high on germanium. Barriers for holes were 0.7 eV too high on average, and Al₂O₃'s and HfO₂'s on silicon 0.9 to 2.3 eV too high. Nine of the alloy channels weren't compared, SiGe among them. The channel's gap, which the barrier for electrons subtracts, is unchecked, as are the density, the permittivity and the bonds.", "properties": {}}, "caveats": ["The potential feels no long-range field, and it sets where the ions near the interface end up, and so the interface's dipole. Melting eight pairs again in r²SCAN moved their mean barriers by up to 0.7 eV, and the standard errors leave that out.", "A stack has a gap if r²SCAN gives it over 0.3 eV at its one k-point. The others are averaged in, and the mean is unsound if they are the majority.", "By our own rule, a cell is partly crystallised if its cations' strongest Bragg peak is over half a perfect crystal's. Glassy ones have 0.15 to 0.4 of it, and some lie between.", "The hybrid's gaps of these glasses can miss those of real films by about 2 eV either way. Silica's is 9.9 eV against a measured 8.9 (Afanas'ev and Stesmans, 2000)."], "percent_of_stacks_with_a_gap": 100.0, "channel_gap_ev": 2.237, "values": {"electron_barrier_ev": 2.254, "hole_barrier_ev": 2.831, "insulator_gap_ev": 7.322, "density_g_cm3": 5.603, "optical_permittivity": 3.046}, "standard_errors_of_sampling": {"electron_barrier_ev": 0.176, "hole_barrier_ev": 0.151, "insulator_gap_ev": 0.133, "density_g_cm3": 0.103, "optical_permittivity": 0.043}, "standard_deviation_between_stacks_ev": 0.457, "with_the_glass_edges_from": {"r2scan": {"electron_barrier_ev": 1.364, "hole_barrier_ev": 1.347}, "hse06": {"electron_barrier_ev": 1.767, "hole_barrier_ev": 2.089}, "dielectric_dependent_pbe0_at_rest": {"electron_barrier_ev": 2.394, "hole_barrier_ev": 3.0}}, "partly_crystallised_but_counted_with_the_rest": {"stacks": "0 of 10", "cells_of_the_glass": "0 of 6"}, "definitions": "The barrier for holes is the channel's valence edge less the insulator's, and that for electrons is the insulator's conduction edge less the channel's. By our own rule, the glass's valence edge passes over one filled level for every 20 anions, which in oxides usually puts it 0.2 to 0.7 eV under the highest, and with nitrogen can put it further. Its conduction edge passes over up to as many empty levels that are spread over fewer than ten atoms.", "run_times": ["r²SCAN and HSE06 on the channel's crystal in our DFT code (8 atoms): 15 s on 16 vCPUs (AMD EPYC).", "melt, quench and vibrations of the glass with PET-MAD, 6 runs (110 atoms): 899 to 1,088 s each on 4 vCPUs (Intel Xeon).", "r²SCAN relaxation of the glass in our DFT code, 6 runs (110 atoms): 247 to 1,365 s each on 16 vCPUs (AMD EPYC, Intel Xeon).", "levels of the glass in our DFT code, once with HSE06 and twice with dielectric-dependent PBE0, 6 runs (110 atoms): 320 to 625 s each on 16 vCPUs (AMD EPYC, Intel Xeon).", "melt and quench of the insulator on the channel with PET-MAD, 10 runs (232 atoms): 1,276 to 3,307 s each on 16 vCPUs (AMD EPYC).", "r²SCAN relaxation of the stack in our DFT code, 10 runs (232 atoms): 201 to 681 s each on 16 vCPUs (AMD EPYC, Intel Xeon)."]}